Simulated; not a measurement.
{"formula": "Sc3RuRh2Al3", "space_group": "P-62m", "property": "Mössbauer parameters", "of": {"nucleus": "99Ru"}, "method": {"name": "r²SCAN", "program": "dft", "known_error": "In our tests its isomer shifts missed 11 measured ones by 0.06 mm/s on average, of a range of 1.9."}, "notes": ["The parameters are for atoms at rest. Velocities are for the γ ray of 89.4 keV. The coupling is eQVzz, for the excited level's tabulated quadrupole moment Q of +231 mb (Stone, IAEA, INDC(NDS)-0833, 2021).", "The isomer shift is against Ru metal, from the density at the nucleus by a straight line that is fitted to the measured shifts of 11 sites. Four of those are complex ions, which we calculated in salts of our own choice. We haven't compared this nucleus's calculated couplings with measured ones."], "values": {"sites": {"Ru": {"isomer_shift_mm_per_s": -0.19, "quadrupole_coupling_mm_per_s": 0.68, "Vzz_1e21_V_per_m2": 8.73, "asymmetry": 0, "Vzz_axis": "along c"}}}, "structure": {"cell": {"a": 7.272, "c": 3.286}, "sites": [["Sc", "3f", 0.396, 0, 0], ["Ru", "1a", 0, 0, 0], ["Rh", "2d", "1/3", "2/3", 0.5], ["Al", "3g", 0.7316, 0, 0.5]], "relaxed_in": "r²SCAN", "starting_structure": "a calculated one from the Alexandria database"}, "ground_state": {"method": "r²SCAN", "program": "dft", "energy_above_hull_meV_per_atom": 86, "magnetic_order": "none"}, "notes_on_the_results": {"notes": ["By Löwdin's projections, Ru's d orbitals hold 7.68 electrons, and dxy + dx²−y² − (dxz + dyz)/2 − dz² is +0.26, with z along the axis of Vzz. These counts move charge from anions to cations, so they compare only between sites with like neighbours, and to about 0.03 electron. A positive imbalance makes Vzz more positive, but uneven p orbitals, which aren't counted, often outweigh it."]}, "run_times": {"this_property": ["r²SCAN single point with electric field gradients (9 atoms, 3,600 k-points): 27 s on 16 vCPUs (Intel Xeon).", "r²SCAN single point with electric field gradients (9 atoms, 1,539 k-points): 41 s on 4 vCPUs (Intel Xeon).", "r²SCAN single point (9 atoms, 735 k-points): 14 s on 4 vCPUs (AMD EPYC).", "Together these used 11 vCPU-minutes."]}}